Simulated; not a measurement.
{"formula": "Ca2Ge3O8", "space_group": "C2/m", "property": "point defect", "of": {"defect": "Al on Ge's site", "site": ["Ge", "4h", 0, 0.2642, 0.5]}, "method": {"name": "r²SCAN supercell at one k-point, searched from several starting structures in PBEsol, relaxed in VASP, given its energies by single points in our DFT code, corrected for its size, and set against HSE06's band edges", "program": "VASP 6.6.1 for the supercells' structures, with our DFT code for their energies, our DFT code for the band edges and the permittivity, and pydefect 0.10.1 for the correction", "known_error": "Twenty-four acceptors' levels were 0.26 eV from measured ones on average, and mostly too deep, and localised holes were up to 0.8 eV too deep; formation energies were 0.5 eV off for Schottky and Frenkel pairs, nearly all in halides, and a like calculation of neutral oxygen vacancies was 0.8 eV off. All those tests but the oxygen vacancies' had VASP's energies for the supercells, and not our DFT code's. The cells weren't relaxed again in our DFT code, which would usually change the energies only slightly. A capture's relaxation and emission peak are more sensitive to that."}, "notes": ["Charges from +1 to −1 were calculated, in a supercell of 78 atoms whose images lie 9.8 Å apart. There, at one mean-value k-point, away from Γ, VASP relaxed nine defect structures with PBEsol, and then, with r²SCAN, the best at each charge that the defect held. A relaxation stops, often at its first step in the second functional, once it is predicted to gain under 4 meV more in the first or 8 meV in the second, and that gain is counted. One that runs out of steps may have up to 50 meV left. The size correction (after Kumagai and Oba) uses a static permittivity of 8.2 to 12.4 by axis. Of two sites it is on the one that is lowest at a charge of −1, by 0.01 eV in PBEsol. Its other charges were started only there, and on another site its levels may differ.", "The remaining notes are on the crystal's structure and ground state.", "The gap in r²SCAN is typically 20 to 30% too narrow, by our tests."], "caution": "Some of these results are doubtful; see the notes after them.", "values": {"host_band_gap_eV": 5.06, "stable_charges": [0, -1], "further_charges_may_be_stable": true, "transition_levels": [{"charges": "0/-1", "above_valence_band_eV": 1.59, "below_conduction_band_eV": 3.46, "kind": "hole localised at the defect"}], "formation_energy_with_fermi_level_at_valence_band_top_eV": {"0": 2.0, "-1": 3.59}, "formation_energy_with_fermi_level_in_mid_gap_eV": 1.06, "growth_for_these_energies": {"favours_the_defect": "most", "chemical_potentials_from_elements_at_0_K_eV": {"Al": -7.15, "Ge": -3.4}, "in_equilibrium_with": ["the phases into which the crystal would decompose, in its place", "O₂ gas at 1000 K and 1 bar", "solid CaGe₂O₅ from the Materials Project", "solid CaGeO₃ from the Materials Project", "solid Ca₃Al₂Ge₃O₁₂ from the Materials Project"]}, "unpaired_electrons": {"0": 1, "-1": 0}, "capture_of_a_carrier": {"charge_before": 0, "captures": "electron", "zero_phonon_line_eV": 3.46, "relaxation_energy_eV": 1.24, "mean_phonon_energy_meV": 61, "huang_rhys_factor": 20.4, "classical_barrier_to_nonradiative_capture_eV": 1.0, "emission_peak_if_radiative_eV": 2.22, "emission_width_at_300_K_eV": 0.71}}, "structure": {"cell": {"a": 11.143, "b": 5.88, "c": 4.92, "beta": 110.17}, "sites": [["Ca", "4i", 0.2771, 0, 0.8354], ["Ge", "2a", 0, 0, 0], ["Ge", "4h", 0, 0.2642, 0.5], ["O", "4i", 0.0972, 0, 0.4031], ["O", "4i", 0.3948, 0, 0.5387], ["O", "8j", 0.0983, 0.2205, 0.8899]], "relaxed_in": "r²SCAN", "starting_structure": "a calculated one from the Open Quantum Materials Database"}, "ground_state": {"method": "r²SCAN", "program": "our DFT code", "energy_above_hull_meV_per_atom": 18, "magnetic_order": "none"}, "notes_on_the_results": {"notes": ["Aligned by the mean electrostatic potential, HSE06's valence-band top lies 0.85 eV below r²SCAN's, and its conduction-band bottom 0.35 eV above r²SCAN's, whose gap is 3.87 eV with the supercell's settings. Unless it is said below, a deep level stays put while those edges move, so its depth changes by that edge's shift.", "The formation energies and levels are from single points in our DFT code with r²SCAN, at the same k-point, on the structures that VASP relaxed: the perfect cell's and the defect's at charges of +1, 0 and −1, and also as the trapped hole distorts it. The elements' energies are our DFT code's too, as the chemical potentials are. The structures, the spins, the orbitals that decide which states count and the relaxation that follows a capture are VASP's. So are r²SCAN's own gap and band edges above, and the energy by which the perfect crystal traps a carrier, which therefore compares only roughly with the energies here.", "At the level (0/−1) the hole is localised on a single O (one with 1 Al, 1 Ca and 1 Ge neighbours). Its energy is taken from the orbital that it empties, in the distorted cell with that orbital filled, since r²SCAN would spread it out, and moves with the valence-band top from r²SCAN to HSE06. It isn't known whether the defect can turn positive, since no starting structure put a second hole into the first one's distortion.", "At a charge of −1, it has 6 O at 1.87 to 2.06 Å, where Ge had 6 O at 1.87 to 2.04 Å. At a charge of 0 the defect has the localised hole. 79% of its orbital is on one O, with 6% on another O nearby. The first O's bond to Ge, of 1.84 Å, lengthens by 0.12 Å, its bond to Al, of 1.88 Å, lengthens by 0.08 Å, and its bond to Ca, of 2.24 Å, lengthens by 0.12 Å.", "These energies put the crystal 18 meV per atom above its competing phases of other formulas, which is within the functional's error, so it is taken as level with them, which narrows the chemical potentials' range or fixes them.", "At a charge of 0 the defect can capture an electron from the conduction-band bottom, which frees 3.46 eV. The atoms then move, by 2.1 amu^½ Å in mass-weighted distance, and give 1.24 eV to phonons, so the emission peaks at 2.22 eV. Of that relaxation, 0.39 eV is the correction for the cell's size, mostly for the ions' polarisation beyond it. The motion and its forces are only those within the cell. By the forces that set off that motion, the phonons' mean energy is 61 meV, and so the Huang–Rhys factor is 20. That makes the band 0.65 eV wide at half its height in the cold, and 0.71 eV at 300 K. The two states' parabolas cross 1.00 eV up, which is the classical barrier to capture without light. Any error in HSE06's gap passes into these energies. Stiff modes rule the phonons' mean energy, so the Huang–Rhys factor is a lower bound. In our tests in GaN, this method's emission peaks were 0.15 to 0.9 eV too low.", "These further numbers aren't settled. A state at a charge of +1 isn't counted, since this method can't put a further, loosely held hole on the same footing as the trapped first one. If it is counted, then by r²SCAN's own states, at +1, 0 and −1, without the trapped one, (+1/0) lies 0.54 eV above the valence-band top.", "By this method a hole also traps itself in the perfect crystal, by 0.81 eV, so no more than the rest of its depth binds it to the defect.", "O₂ is taken as no richer than at 1000 K and 1 bar, and all else is at 0 K. With the Fermi level less than 1.46 eV below the conduction-band bottom its energy is below zero, so it would form until it had pushed the Fermi level back.", "Only the nearest neighbours are listed, so longer bonds may be left out. HSE06 often makes so wide a gap too narrow, by a few tenths of an eV or, in the widest, by over 2 eV, so levels may lie further from one edge or both than is given, and one just inside the true gap may be missed. The edges' error also passes into the formation energies of charged states, and of those with a shallow or localised carrier."]}, "run_times": {"this_property": ["Our DFT code, r²SCAN single point, 6 runs: from 5 s (13 atoms, 60 k-points) to 1.9 min (78 atoms, 1 k-point, spin-polarised) on 4 vCPUs (Intel Xeon), summing to 4.5 min.", "Our DFT code, HSE06 single point with band energies (13 atoms, 32 k-points, bands at 4 k-points): 42 s on 16 vCPUs (AMD EPYC).", "Our DFT code, r²SCAN single point with band energies (13 atoms, 135 k-points, bands at 4 k-points): 11 s on 4 vCPUs (AMD EPYC).", "Our DFT code, r²SCAN DFPT Γ-point phonons, permittivity and Born charges with their ground state (13 atoms, 60 k-points, further k-points of its own for the field's response): 46 s on 4 vCPUs (Intel Xeon 6975P-C).", "pydefect, finite-size charge corrections, 18 runs: 2 to 4 s each on 4 vCPUs (AMD EPYC), summing to 50 s.", "Our DFT code, r²SCAN single point with band energies (13 atoms, 135 k-points, bands at 16 k-points): 16 s on 4 vCPUs (Intel Xeon).", "Its runs, timed or not, include those on the perfect crystal, and any on an element, but not those behind its hull of competing phases."]}}